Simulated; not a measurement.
{"formula": "AmAt2·2H2O", "space_group": "C2/c", "property": "magnetic ground state among collinear orders", "method": {"name": "r²SCAN", "program": "dft", "known_error": "On compounds of Ce, Yb and the actinides in our tests, it told rightly whether a magnet has a net moment or is an antiferromagnet in 29 of 41, and gave moments to 30 of 43 that have no magnetic order."}, "notes": ["The moments are spins alone, and a site's is that within a sphere whose radius is about 0.4 of its atom's shortest bond.", "The values with spin–orbit coupling rest on a further run, with no atom moved and the spins started along c. All the others leave it out.", "Nearly all the compounds of Am and At from which the hull is built are copies of like elements' compounds, so a missing competing phase is likelier than usual.", "Spin–orbit coupling, left out unless a result names it, is strong in At. In our r²SCAN tests it raised four astatides' formation energies by 0.2 eV per At atom, lowered KAtF₄'s by as much, and narrowed the astatides' gaps by up to 0.9 eV.", "A partly filled 5f shell has several states in r²SCAN, and a calculation can end in one that is up to 0.1 eV per atom above the lowest, with another gap and another ranking of the magnetic orders. In our tests against measurement, r²SCAN bound trivalent americium too weakly, by about 0.8 eV for each Am atom, and tetravalent by 0.4. So it can make americium divalent where it really isn't.", "The moments on americium are the spins alone, without the orbital moment. In trivalent americium, the usual kind, the orbital moment cancels the spin, so americium may really have no moment.", "r²SCAN puts the filled 5f levels of americium too high and the empty ones too low, so the real gap may be much wider than r²SCAN's.", "The ground state's two gaps alone don't show whether spin–orbit coupling has inverted the bands.", "With spin–orbit coupling a gap in r²SCAN is usually too narrow, unless the bands are inverted, so it needn't be nearer the real one than the gap without."], "caution": "Some of these results are doubtful; see the notes after them.", "values": {"magnetic_order": "ferromagnetic", "kind_of_order_is_decided_in_this_method": false, "net_moment_μB_per_formula_unit": 7.0, "magnetisation_T": 0.5, "site_moments_μB": {"Am": 6.52}, "with_spin_orbit": {"sizes_of_spin_moments_μB": {"Am": 6.35}, "net_spin_moment_μB_per_formula_unit": 6.88}, "without_it_on_the_same_k_points": {"sizes_of_spin_moments_μB": {"Am": 6.52}, "net_spin_moment_μB_per_formula_unit": 7.0}, "list_of_orders": [{"order": "parallel spins", "energy_meV_per_magnetic_atom": 0}, {"order": "spins opposed in half of the Am–Am pairs at 4.44 Å and half at 6.13 Å", "energy_meV_per_magnetic_atom": 0.5}, {"order": "spins opposed in all of the Am–Am pairs at 4.44 Å and all at 6.13 Å", "energy_meV_per_magnetic_atom": 0.7}, {"order": "spins opposed in half of the Am–Am pairs at 4.44 Å and none at 6.13 Å", "energy_meV_per_magnetic_atom": 1.1}]}, "structure": {"cell": {"a": 10.919, "b": 7.59, "c": 8.416, "beta": 109.83}, "sites": [["Am", "4e", 0, 0.0942, 0.25], ["O", "8f", 0.0117, 0.1994, 0.9451], ["H", "8f", 0.062, 0.276, 0.613], ["H", "8f", 0.0878, 0.2733, 0.9573], ["At", "8f", 0.2057, 0.4692, 0.3357]], "relaxed_in": "r²SCAN", "starting_structure": "a guess, made by putting other elements into another crystal's structure, with its cell estimated from like compounds, by learned potentials and a fit to DFT's volumes"}, "ground_state": {"method": "r²SCAN", "program": "dft", "energy_above_hull_meV_per_atom": 26}, "notes_on_the_results": {"notes": ["By their coarse meshes of k-points, the list's energies can be several meV off.", "The magnetic order is undecided, since the lowest states are too close to rank with confidence. One of them has opposed spins and no net moment, and the values are for another.", "This is the lowest state found from ten collinear starts. The list's distances and energies, per Am, are from rougher runs with fewer k-points, on the structure relaxed from parallel spins. With the full k-points, and relaxed only where that promised a gain, the best other state lies 0.5 meV per Am higher. The gap depends on the order: in r²SCAN and on the same k-points, another state, with opposed spins and no net moment, has a gap that is 0.21 eV wider. The list leaves out further states, from +1.2 up."]}}